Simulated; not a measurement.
{"formula": "La2RuZn", "space_group": "Amm2", "property": "Mössbauer parameters", "of": {"nucleus": "99Ru"}, "method": {"name": "r²SCAN", "program": "dft", "known_error": "In our tests its isomer shifts missed 11 measured ones by 0.06 mm/s on average, of a range of 1.9."}, "notes": ["The parameters are for atoms at rest. Velocities are for the γ ray of 89.4 keV. The coupling is eQVzz, for the excited level's tabulated quadrupole moment Q of +231 mb (Stone, IAEA, INDC(NDS)-0833, 2021).", "The isomer shift is against Ru metal, from the density at the nucleus by a straight line that is fitted to the measured shifts of 11 sites. Four of those are complex ions, which we calculated in salts of our own choice. We haven't compared this nucleus's calculated couplings with measured ones."], "caution": "The crystal's structure or ground state is in some doubt; see the notes after the results.", "values": {"sites": {"Ru": {"isomer_shift_mm_per_s": 0.0, "quadrupole_coupling_mm_per_s": -0.95, "Vzz_1e21_V_per_m2": -12.3, "asymmetry": 0.49, "Vzz_axis": "along a"}}}, "structure": {"cell": {"a": 4.663, "b": 4.052, "c": 10.938}, "sites": [["La", "2a", 0, 0, 0], ["La", "2b", 0.5, 0, 0.2689], ["Ru", "2a", 0, 0, 0.6756], ["Zn", "2b", 0.5, 0, 0.5628]], "relaxed_in": "r²SCAN", "starting_structure": "a calculated one from the Alexandria database"}, "ground_state": {"method": "r²SCAN", "program": "dft", "energy_above_hull_meV_per_atom": 122, "magnetic_order": "none"}, "notes_on_the_results": {"notes": ["By Löwdin's projections, Ru's d orbitals hold 7.63 electrons, and dxy + dx²−y² − (dxz + dyz)/2 − dz² is +0.04, with z along the axis of Vzz. These counts move charge from anions to cations, so they compare only between sites with like neighbours, and to about 0.03 electron. A positive imbalance makes Vzz more positive, but uneven p orbitals, which aren't counted, often outweigh it.", "The remaining notes are on the crystal's structure and ground state.", "Started from a learned potential's guess instead, DFT relaxes the crystal into another form, with space group Amm2 and 25.25 Å³ per atom, which is 31 meV per atom lower.", "Another structure of this formula, one from OQMD in space group P2_1/m, lies 54 meV per atom below the crystal."]}, "run_times": {"this_property": ["r²SCAN single point with electric field gradients, 2 runs (4 atoms): 21 s (3,900 k-points) and 83 s (9,996 k-points) on 16 vCPUs (Intel Xeon).", "r²SCAN single point (4 atoms, 2,112 k-points): 52 s on 4 vCPUs (Intel Xeon).", "Together these used 31 vCPU-minutes."]}}